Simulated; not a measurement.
{"formula": "BiMnO3", "space_group": "C2/c", "property": "relaxed structure and ground state", "method": {"name": "rev-vdW-DF2", "program": "VASP 6.6.1", "in_general": "The crystal is relaxed with density functional theory in VASP, a plane-wave PAW code, using rev-vdW-DF2, a nonlocal van der Waals functional, with spin. DFT starts from a learned potential's guess (PET-MAD or PET-OMat) where that lies near the starting structure, and from the starting structure too where the guess goes far. A few collinear magnetic orders are tried wherever a moment survives, and the relaxation keeps the starting symmetry unless such an order lowers it. All this is at 0 K, for perfectly ordered crystals, without zero-point energy, spin–orbit coupling or a Hubbard U. VASP gives the energies, forces and stresses, and our own optimiser moves the atoms and the cell, with the stress corrected for the finite cutoff.", "caveats": ["This functional's exchange is a GGA's, which makes a magnetic insulator's gap far too narrow, or closes it. In our test rev-vdW-DF2 gave NiCl₂ 1.0 eV, where HSE06 gave 4.2.", "The ground state's runs didn't search the filling of the open d or f shell, so a state of lower energy, perhaps with a gap, may have been missed."]}, "notes": ["This functional's exchange is a GGA's, which makes a magnetic insulator's gap far too narrow, or closes it. In our test rev-vdW-DF2 gave NiCl₂ 1.0 eV, where HSE06 gave 4.2."], "values": {"volume_Å3_per_atom": 12.16, "density_g_per_cm3": 8.52, "formation_energy_eV_per_atom": -1.564, "band_gap_eV": 0.0, "magnetic_order": "ferromagnetic", "net_spin_moment_μB_per_formula_unit": 4.0, "largest_atomic_spin_moment_μB": 3.4}, "structure": {"cell": {"a": 9.561, "b": 5.541, "c": 9.696, "beta": 108.7}, "sites": [["Bi", "8f", 0.1331, 0.218, 0.6273], ["Mn", "4c", 0.25, 0.25, 0], ["Mn", "4e", 0, 0.235, 0.25], ["O", "8f", 0.0883, 0.1945, 0.0858], ["O", "8f", 0.1534, 0.4631, 0.3727], ["O", "8f", 0.1474, 0.033, 0.8421]], "relaxed_in": "rev-vdW-DF2", "starting_structure": "a calculated one from the Materials Project", "before_relaxation": {"space_group": "C2/c", "cell": {"a": 9.709, "b": 5.7, "c": 10, "beta": 110.85}, "sites": [["Bi", "8f", 0.137, 0.2177, 0.6236], ["Mn", "4c", 0.25, 0.25, 0], ["Mn", "4e", 0, 0.213, 0.25], ["O", "8f", 0.096, 0.1747, 0.079], ["O", "8f", 0.1464, 0.4334, 0.3716], ["O", "8f", 0.1494, 0.0433, 0.8344]]}}, "notes_on_the_results": {"notes": ["Relaxed BiMnO₃: space group C2/c, 20 atoms in the primitive cell, 12.16 Å³ per atom, 8.52 g/cm³", "Neighbours: Bi has 8 O at 2.27 to 2.97 Å [2 more O at 3.14 to 3.21 Å]. Mn1 has 6 O (2 at 1.95, 2 at 2.00 and 2 at 2.04 Å) [MnO₆ octahedron, angles 84 to 96°]. Mn2 has 6 O (2 at 2.01, 2 at 2.04 and 2 at 2.05 Å) [MnO₆ octahedron, angles 82 to 102°]. O1 has 2 Mn at 2.00 and 2.04 Å (151° apart) and 2 Bi at 2.34 and 2.44 Å. O2 has 2 Mn at 2.01 and 2.04 Å (162° apart) and 3 Bi (1 at 2.27, 1 at 2.88 and 1 at 2.92 Å). O3 has 2 Mn at 1.95 and 2.05 Å (154° apart) and 3 Bi (1 at 2.29, 1 at 2.67 and 1 at 2.97 Å). The shortest Bi–Mn distance is 3.21 Å, Bi–Bi 3.79 Å and Mn–Mn 3.89 Å.", "Formation energy: −1.564 eV per atom, from rhombohedral Bi (space group R-3m), antiferromagnetic γ-Mn (space group I4/mmm, not its usual form) and O₂ molecules.", "Magnetism: ferromagnetic, with a net moment of 4.00 μB per formula unit (μ₀M = 0.767 T). The pairs that O bridges at over 140° are Mn–O–Mn at 3.89 to 4.00 Å (151 to 162°). The moments within atomic spheres, whose radii are about 0.4 of each atom's shortest bond and so grow with it, are Mn1 3.14, Mn2 3.40, O1 0.05, O2 0.06, O3 0.05 μB.", "This is the lowest state found from 15 collinear starts. On the structure relaxed from parallel spins, rougher runs with fewer k-points give the states these energies in meV per Mn, by the share of pairs that are opposed: parallel, 0; none of Mn1–Mn2 at 3.89 Å, half at 3.91 Å, none at 4.00 Å and half of Mn2–Mn2 at 5.50 Å, +13.9; half of Mn1–Mn2 at 3.89 Å, half at 3.91 Å, half at 4.00 Å and all of Mn2–Mn2 at 5.50 Å, +49; all of Mn1–Mn2 at 3.89 Å, all at 3.91 Å, all at 4.00 Å and none of Mn2–Mn2 at 5.50 Å, +245. With each relaxed and with the full k-points, the best other state lies 7.8 meV per Mn higher. The list leaves out further states, from +54 up.", "Band gap (rev-vdW-DF2): none, as the valence and conduction bands overlap, by at least 0.32 eV. The density of states at the Fermi level, averaged over about 0.1 eV, is 0.13 per eV per atom. Its spin polarisation is 100%, in favour of the majority spin. It is a half-metal: the minority spin has a gap of 2.30 eV, with the Fermi level 2.09 eV above the gap's lower edge."]}, "run_times": {"this_calculation": ["VASP, rev-vdW-DF2 single point, 21 runs (spin-polarised): from 93 s (20 atoms, 24 k-points, light settings) to 3.9 h (80 atoms, 48 k-points) on 32 vCPUs, summing to 7.3 h.", "The learned potential PET-OMat, finite-difference Hessian to precondition DFT's relaxation, 6 runs: from 11 s (40 atoms) to 22 s (80 atoms) on 4 vCPUs, summing to 87 s.", "VASP, rev-vdW-DF2 relaxation, 6 runs (spin-polarised): from 43 min (20 atoms, 81 k-points, 8 steps) to 6.4 h (40 atoms, 48 k-points, 11 steps) on 32 vCPUs, summing to 18 h.", "VASP, rev-vdW-DF2 single point with band energies (20 atoms, 192 k-points, bands at 290 k-points, spin-polarised): 34 min on 32 vCPUs (AMD EPYC).", "Together these used 827 vCPU-hours."]}}